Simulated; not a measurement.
{"film": "ScSi", "face": "ScSi(010)", "precursor": "ScCl3", "co_reactants": ["SiH3Cl"], "about": "A calculated cycle of thermal atomic layer deposition (ALD), in growth on one face of the film itself, so it says nothing of nucleation on another material. Its values are calculated, and use a measurement only where they say so. The precursor and the process may never have been tried, and volatility wasn't calculated. * marks an adsorbed species, (g) a gas and (s) a solid. Formulas show which atoms are joined, and no multiple bonds.", "caveat": "In rev-vdW-DF2's tests of this slab with Cl, CO and an adatom, a finer k-mesh than the energies' moved an energy of adsorption by up to 0.01 eV (0.6%), a wider cell (where the site was the same) by 0.007 eV (0.3%), and more held layers by 0.02 eV (1.1%), where the percentages are of those energies' mean size. Its low work function can bring the program's warning of density in the vacuum, but 7.5 Å more vacuum moved the energies of HN(CH₃)₂, CH₃ and Br by at most 0.001 eV (0.1% of their binding).", "series": ["Thermal ALD on ScSi(010) with SiH3Cl, in which the metal's precursor changes", "Thermal ALD on ScSi(010) from ScCl3, in which the co-reactant changes", "Thermal ALD from ScCl3 and SiH3Cl, in which the film or its face changes"], "conditions": "ScCl3 at 10 Pa for 2 s, then SiH3Cl at 100 Pa for 10 s, each followed by 5 s in vacuum. Single ScCl3 units are in equilibrium with larger molecules, which are taken to land as such units with no barrier.", "method": {"slab": "The slab was cut from the crystal at rev-vdW-DF2's lattice (a = 3.975, b = 9.870, c = 3.658 Å), and is 7.6 Å thick, with its lowest 50% of atoms held and Sc and Si outermost. In rev-vdW-DF2 it had the lowest surface energy of 26 endings of 9 low-index faces that aren't polar, each in its smallest cell, at chemical potentials midway between those of the film's equilibria with its two neighbouring solids.", "dft": "Plane-wave PAW DFT in our DFT code. Each adsorbed fragment and each step was calculated alone on a slab about 11 to 14 Å wide. Learned potentials proposed poses and paths, and rev-vdW-DF2 gave the structures and the adsorbates' harmonic vibrations. r²SCAN+rVV10, optB88-vdW and RPBE are single points on those. optB88-vdW is close kin to rev-vdW-DF2, so their agreement shows little. RPBE has no dispersion, and can leave a molecule unbound on those structures, which acts as a false barrier to its landing, so its kinetics means little for bulky precursors.", "network": "The steps were listed by rule: the loss of each ligand, the scissions of small fragments, chosen transfers of H and of ligands, and the ways to volatile products. A step outside that list may be faster. A metal complex or silane that any of our cycles doses is taken only in the pose in which it lands, even where a step makes it on the face. Some have a form that is lower by 0.2 to about 2 eV, so such a step can be far too slow.", "rates": "Harmonic transition-state theory, on the adsorbates' own modes less a saddle's lowest, with those under 50 cm⁻¹ raised to that, and ideal gases with their full entropy. There's no tunnelling, and equivalent paths count once. Diffusion and a molecule's landing in its adsorbed state are assumed to have no barrier. An atom joins or leaves a solid, with no barrier, as a bare adatom. On a flat face a lone one usually lies well above the solid, so the last ligand may leave more easily at a real step or island. A metal atom can also do so with one of the face's O, as at a kink, and in a further run with one halogen. Either can give etching, which may or may not be real. Where DFT's layers of a compound film's own elements, or of Al or Zn, gather into islands, atoms also pass straight between those and the solids, which can speed etching as well as growth, though a step's values are a lone adatom's. Other atoms first have to leave theirs.", "simulation": "Our own mean-field rate equations, with 15 sites a nm² and nothing fitted to measurements, ran from the clean face for up to 100 cycles. Residues can go on building up for thousands, so even a growth that isn't marked as still changing may later fall, or stop. By-products never return, one with a metal, Si or B but no C or H leaves no faster than its vapour pressure in that functional allows (where it isn't also a reactant, and the calculated solids and 100 Pa of O2 can make it up; RPBE's is often many powers of ten above the others', and can give false etching), and the face keeps its structure. In a cycle, residues stay on top and block the face, and a solid that their chemical potentials favour is only noted. The precursor was also run by itself, on the steps that all its cycles on this face share, and once more with its metal's carbides, nitrides, oxides and phosphides free to grow and one atomic layer of the film within reach. Any carbon of its own can also become graphite, with no barrier, in a third such run, and in no other. In those three its own O, and its N except on a nitride, are crowded as its other fragments are. No other solid has a surface of its own, so the model can miss the growth of an oxide that ends a real window. The cycles ended sooner only where they repeated exactly, or were very slow to integrate. Any others are marked as still changing if their deposit varied by over 5% plus 0.005 atoms a nm² in the last 30, unless they swing. A swing's mean can depend on the time steps. The metal and each calculated compound of the film's two elements can grow, with no barrier to nucleation or to mixing, though a bare metal atom reaches a compound only through its pure solid, and one atomic layer of the earlier film can react in each cycle, or in the whole of a reactant's run by itself. Many windows rest on that depth. Si or B that nothing takes up stays adsorbed, so its dose limits itself by assumption. Bare foreign adatoms that are under 1e-20 a site name no solid, unless the face also holds islands of them, or bare carbon chains.", "crowding": "A fragment's binding weakens as in DFT's layers of it, or of one with the same two or more atoms other than H, and steeply beyond the densest, which a small cell can make too sharp for a large ligand. Any other, and NH3, is raised by the layer's spreading pressure times its van der Waals footprint, and if it's volatile by at most its binding. Any attraction in DFT's layers is left out, unless single atoms gather into islands. A gas with a calculated vapour pressure counts as volatile above 1e-4 Pa, a sharp switch that can itself start or stop the growth. Only this cycle's own layers lend their curves, so another cycle on this face may crowd the same fragment differently. A molecule that may lie on top of the layer takes almost no room, so one that evaporates slowly can pile up past a layer. A metal complex's saddle is raised as its reactants are, and any other by the mean of its two sides. There are no hydrogen bonds between unlike species, so NH3 and H2O are hindered too much. In 5678 of our rev-vdW-DF2 calculations of a fragment or a saddle in a layer of another, made after this rule was chosen, the mean rise was 0.52 eV, and 0.80 eV by this rule, whose mean error was 0.50 eV (77% of the rises' mean size). 40% of those layers were of O, CO, Cl or F, and 75% on pure metals. A full layer can jam, since a step's products need their whole size in it, which can give a false lack of growth. Growth can be very sensitive to those sizes: making one residue 7% smaller cut one cycle's a hundredfold, and giving fragments that differ only in H their own sizes, in place of one, moved some onsets by over 200 K, in several functionals alike. The model also assumes that H crowds only H, that bare metal atoms crowd only each other, that a co-reactant's own O, N, halogen, Si, B, Al or Zn species crowd only each other (but for O beside a halide or oxide precursor), and that all the rest crowd each other. In DFT's layers those groups do crowd each other. The assumption stands in for a real layer's defects and for reactions on top of it, so the groups' amounts can add up to more than a real face holds. One further run has a single group."}, "checks_against_measurements": ["This model missed our pass mark against published processes (70% of each outcome right, and temperatures within 50 K, better than guessing their median and 75% in order). So did an earlier version, whose cases guided its changes. It ran at its own doses, on flat faces, and is fitted to no case, but wasn't built blind to any. Growth counted, self-limited or not, at any temperature that the paper tried, unless one foreign solid stayed favoured. The figures are rev-vdW-DF2's. Its new cases are too few for a pass. Of 6 processes that grew the metal, it grew it in 3, but all of those are just old cases with one more dose. In 6 that grew an oxide or a nitride, it grew no metal, but nothing else either. For 7 precursors, its temperatures of decomposition were a mean 219 K from the published ones (42% of the absolute temperature; +162 K with its sign), or 120 K (23%; +40 K) if their carbon can become graphite, against 85 K for guessing their median. Many of the published ones are only upper bounds, and one is disputed. On the old cases, which are no test of the changes, it grew the metal in 19 of the 24 that did (RPBE in 4, and rev-vdW-DF2 in 2 if every adsorbate crowds every other), and wrongly in 3 of the 11 that didn't. It was off by 78 K (16%; +58 K) in 18 lowest reported temperatures of growth, against 47 K for guessing, and by 267 K (50%; +255 K) in 8 of decomposition, or 126 K (24%; +37 K) with graphite, against 86 K. Temperatures outside 50 to 650 °C count as those ends, and without graphite 9 of the 15 precursors didn't decompose below 650 °C. Most of the processes that grew the metal burn the ligands of Ru, Rh or Ir, and none confirms the model's growth from a chloride, or of a silicide or an aluminide.", "The model also missed our pass mark on published processes for Co, Cu, Ni, Pt, W and four nitrides, with no silicide or aluminide among them. They were listed beforehand, but the model was then changed after runs on closely related cycles, and a few weren't calculated. In rev-vdW-DF2 it grew the metal in 13 of 15 that did (7 if every adsorbate crowds every other, and 4 in RPBE), though two of those were only a Cu precursor's own decomposition. The count stayed at 13 until more of nitrogen's steps were added, which made it 14, but that came after these results had been seen, so the gain is no test. It grew the metal in just 2 of 12 more that had been set aside as poorer tests. It grew a conducting nitride in 2 of 10 that did, and only from 450 °C. Of 28 that gave an oxide, another nitride or nothing, it wrongly grew the conductor in 11 (4 with that crowding), and nothing in 14. With O₂ or O₃ as the only co-reactant, all 12 processes of Co, Cu, Ni and W really gave oxides, but it gave the metal in 7. It was off by a mean 122 K (23% of the absolute temperature; +89 K with its sign) in 11 lowest reported temperatures of growth, most of all on the nitrides, against 79 K for guessing their median. In 11 temperatures of decomposition, many only bounds and none on Cu or Ni, it was off by 264 K (51%; +264 K), or 135 K (26%; +84 K) with graphite, against 66 K. Those figures count as 650 °C the 2 that didn't grow below that, and the 7 that didn't decompose (1 with graphite).", "Against the tabulated enthalpies of 26 whole reactions of 12 precursors (halides, carbonyls and RuO₄), for each molecule of precursor, the mean absolute error was 1.57 eV (47% of the mean size) in rev-vdW-DF2, 1.59 (47%) in r²SCAN+rVV10, 1.94 (57%) in optB88-vdW and 1.76 (52%) in RPBE. Every one was too far uphill in every method, so the methods' spread doesn't show this error. VASP repeated three of them in all but RPBE, and was a further 0.05 to 0.36 eV uphill (2% to 13% of the error). In rev-vdW-DF2, 93 differences between them of over 0.3 eV (5.1 on average) were 15% off, and 95% had the right sign. So rev-vdW-DF2 missed our pass mark (0.5 eV and 15%). For 3 that burn two precursors' ligands, the mean absolute error was 5.53 eV (8.9% of the mean size) in rev-vdW-DF2, 4.46 (7.1%) in r²SCAN+rVV10, 5.67 (9.1%) in optB88-vdW and 4.88 (7.8%) in RPBE. So rev-vdW-DF2 missed our pass mark (the same).", "Against 15 barriers of small molecules on Ru, Rh, Ir and NiAl, derived from measurements (three are those of functionals that match molecular beams, one of them RPBE), the mean absolute error was 0.41 eV (46% of the mean size) in rev-vdW-DF2, 0.50 (55%) in r²SCAN+rVV10, 0.35 (39%) in optB88-vdW and 0.16 (18%) in RPBE. On average rev-vdW-DF2 put the 7 from the gas 0.56 eV (77%) too low, the 5 splittings on the surface 0.29 eV (31%) too low and the 3 recombinations 0.28 eV (22%) too high. In rev-vdW-DF2, 29 differences between them of over 0.2 eV (0.87 on average) were 58% off, and 86% had the right sign. So rev-vdW-DF2 missed our pass mark (0.2 eV and 25%, with differences under 50% off and 85% right in sign). RPBE met it. Trends between faces are barely tested. No measured case had a halogen, a precursor or a large ligand, or was on Mo or a silicide.", "Against 9 binding energies of H, O and small molecules on Ru, Rh and Ir, derived from measurements, the mean absolute error was 0.33 eV (29% of the mean size) in rev-vdW-DF2, 0.49 (43%) in r²SCAN+rVV10, 0.33 (29%) in optB88-vdW and 0.29 (25%) in RPBE. In rev-vdW-DF2, all of them were too strong. RPBE's error is mostly that of NH₃ and two alkanes, which it binds too weakly or not at all. In rev-vdW-DF2, 7 differences between them of over 0.2 eV (0.61 on average) were 25% off, and 100% had the right sign. So rev-vdW-DF2 missed our pass mark (0.2 eV and 25%, with differences under 50% off and 85% right in sign). Trends between faces are barely tested. No measured case had a halogen, a precursor or a large ligand, or was on Mo or a compound."], "this_network": {"fragments": 24, "steps": {"with a saddle": 14, "with no saddle on their lowest proposed path": 6, "with an estimated top": 5, "dropped, since a fragment of theirs falls apart by itself": 4, "left out for want of a value": 3}, "layers": 6, "left_out": ["ScCl2* + H* → ScCl* + HCl*", "SiCl* + H* → HCl* + Si*", "SiHCl* → SiCl* + H*"]}, "how_steps_are_given": "Each functional's list is the reaction energy and the barrier (electronic, in eV), and log10 of the rate constant per second at 200, 300 and 400 °C. All are for the bare face, and count from reactants that lie apart, so crowding changes them. A rate is the constant times each reactant's coverage, and a landing's is for one site at its dose's pressure. The bonds and the prefactor are rev-vdW-DF2's, and the prefactor goes with the electronic barrier at 300 °C. The lists of fastest steps rank only scissions, chosen transfers and desorption, and not additions or most other reverse steps, which may be faster.", "cycle": {"simulation": "rev-vdW-DF2's at 400 °C", "outcome": "no growth of ScSi", "route": "A closed route for one unit of film, which doesn't run at any useful rate. It's pieced together from the commonest steps in any of that simulation's cycles, with a preference for taking up a co-reactant and for ordinary by-products.", "net": {"reaction": "1/2 [ScCl3]2(g) + 5/4 SiH3Cl(g) → ScSi(s) + 1/4 SiHCl3(g) + 7/2 HCl(g)", "electronic energy, and free energy at 200, 300 and 400 °C with each gas at 1 bar, in eV": {"rev-vdW-DF2": [3.72, 2.62, 2.4, 2.18], "r²SCAN+rVV10": [3.98, 2.88, 2.66, 2.44], "optB88-vdW": [4.09, 2.98, 2.76, 2.55], "RPBE": [3.88, 2.78, 2.56, 2.34]}, "agreement": "The functionals agree on the sign at 300 °C, where they differ by up to 0.36 eV, or 14% of its mean size.", "by_other_methods": {"about": "Enthalpy at 298 K, partly from measurement. The gases and the solid's free atoms are in each method, in Gaussians, with rev-vdW-DF2's vibrations. The atoms condense by their elements' measured enthalpies of sublimation (CRC Handbook, 2000), and a compound forms from its elements in rev-vdW-DF2. It has no spin–orbit coupling, whose lowering of a heavy atom would put deposition further downhill. No rate or simulation uses it. Against the tabulated enthalpies of 12 reductions of gaseous halides and oxides by H₂, the mean absolute error was 0.46 eV (20% of the mean size) in ωB97M-V, 0.55 (23%) in ωB97M(2) and 0.35 (15%) in CCSD(T). So ωB97M-V missed our pass mark (0.5 eV and 15%). On the 26 reactions by which the slabs' methods were checked, the mean absolute error was 0.72 eV (21% of the mean size) in ωB97M-V, 0.85 (25%) in ωB97M(2) and 0.32 (9.4%) in CCSD(T). On the 3 that burn ligands, the mean absolute error was 1.68 eV (2.7% of the mean size) in ωB97M-V, 1.68 (2.7%) in ωB97M(2) and 0.32 (2.1%) in CCSD(T) (on the 1 that gave a value). No scored case had Rh or Ir.", "enthalpy_at_25_°C_eV": {"CCSD(T)": 3.72, "ωB97M-V": 3.55, "ωB97M(2)": 3.6}}}, "doses": [{"dose": "ScCl3", "sum": "1/2 [ScCl3]2(g) + Si* → ScSi(s) + 3 Cl*", "steps": [{"step": "[ScCl3]2(g) → 2 ScCl3*", "times": "1/2", "rev-vdW-DF2": [-5.98, 0.0, 3.7, 3.6, 3.6], "r²SCAN+rVV10": [-6.32, 0.0, 3.7, 3.6, 3.6], "optB88-vdW": [-6.2, 0.0, 3.7, 3.6, 3.6], "RPBE": [-4.17, 0.0, 3.7, 3.5, 2.4]}, {"step": "ScCl3* → ScCl2* + Cl*", "rev-vdW-DF2": [0.64, 0.79, 4.4, 5.9, 6.9], "r²SCAN+rVV10": [0.55, 0.75, 4.8, 6.2, 7.2], "optB88-vdW": [0.62, 0.76, 4.8, 6.2, 7.2], "RPBE": [0.51, 0.73, 5.1, 6.4, 7.4], "bonds_at_the_saddle": "Sc–Cl 3.71 Å", "log10_prefactor": 12.8}, {"step": "ScCl2* → ScCl* + Cl*", "note": "Its lowest proposed path had no saddle. Any further barrier is the height of a pose on that path over the lowest one.", "rev-vdW-DF2": [0.8, 0.93, 3.4, 5.2, 6.4], "r²SCAN+rVV10": [0.85, 0.99, 2.7, 4.6, 6.0], "optB88-vdW": [0.8, 0.93, 3.4, 5.2, 6.4], "RPBE": [0.77, 0.93, 3.3, 5.1, 6.4], "log10_prefactor": 13.3}, {"step": "ScCl* → Sc* + Cl*", "rev-vdW-DF2": [0.58, 0.74, 4.8, 6.1, 7.1], "r²SCAN+rVV10": [0.74, 0.84, 3.7, 5.3, 6.4], "optB88-vdW": [0.58, 0.74, 4.8, 6.2, 7.2], "RPBE": [0.58, 0.75, 4.7, 6.1, 7.1], "bonds_at_the_saddle": "Sc–Cl 3.53 Å", "log10_prefactor": 12.7}, {"step": "Sc* → Sc(s)", "reaction_energy_eV": {"rev-vdW-DF2": -1.38, "r²SCAN+rVV10": -1.45, "optB88-vdW": -1.35, "RPBE": -1.39}}, {"step": "Sc(s) + Si* → ScSi(s)", "reaction_energy_eV": {"rev-vdW-DF2": -1.31, "r²SCAN+rVV10": -1.31, "optB88-vdW": -1.24, "RPBE": -1.1}}]}, {"dose": "SiH3Cl", "sum": "5/4 SiH3Cl(g) + 3 Cl* → 1/4 SiHCl3(g) + 7/2 HCl(g) + Si*", "steps": [{"step": "SiH3Cl(g) → SiH3Cl*", "times": "5/4", "rev-vdW-DF2": [-1.24, 0.0, 5.0, 5.0, 4.9], "r²SCAN+rVV10": [-1.3, 0.0, 5.0, 5.0, 4.9], "optB88-vdW": [-1.2, 0.0, 5.0, 5.0, 4.9], "RPBE": [-0.63, 0.0, 5.0, 5.0, 4.9]}, {"step": "SiH3Cl* → SiH3* + Cl*, with no saddle by assumption", "times": "5/4", "note": "Many starts of SiH3Cl* fell apart as they relaxed on the learned potential PET-MAD, so the simulation lets it split and rejoin with no saddle, beside any path that has one. DFT didn't test that.", "reaction_energy_eV": {"rev-vdW-DF2": -1.53, "r²SCAN+rVV10": -1.62, "optB88-vdW": -1.69, "RPBE": -1.59}}, {"step": "SiH3* → SiH2* + H*", "times": "5/4", "rev-vdW-DF2": [-0.17, 0.23, 10.7, 10.9, 11.1], "r²SCAN+rVV10": [-0.18, 0.24, 10.5, 10.8, 11.0], "optB88-vdW": [-0.1, 0.31, 9.8, 10.2, 10.5], "RPBE": [-0.03, 0.41, 8.7, 9.3, 9.7], "bonds_at_the_saddle": "Si–H 1.97 Å", "log10_prefactor": 12.9}, {"step": "SiH2* → SiH* + H*", "times": "5/4", "rev-vdW-DF2": [-0.46, 0.2, 11.2, 11.6, 11.8], "r²SCAN+rVV10": [-0.52, 0.22, 11.0, 11.4, 11.7], "optB88-vdW": [-0.5, 0.22, 11.1, 11.5, 11.7], "RPBE": [-0.5, 0.22, 11.0, 11.4, 11.7], "bonds_at_the_saddle": "Si–H 2.05 Å", "log10_prefactor": 13.3}, {"step": "SiH* → Si* + H*", "rev-vdW-DF2": [-0.17, 0.4, 9.0, 9.7, 10.2], "r²SCAN+rVV10": [-0.24, 0.42, 8.8, 9.5, 10.1], "optB88-vdW": [-0.21, 0.41, 8.9, 9.6, 10.1], "RPBE": [-0.25, 0.41, 8.9, 9.6, 10.2], "bonds_at_the_saddle": "Si–H 2.40 Å", "log10_prefactor": 13.2}, {"step": "SiH* + 3 Cl* → SiHCl3(g)", "times": "1/4", "note": "No minimum was found for SiHCl3*, whose pieces stand for it.", "rev-vdW-DF2": [6.09, 6.09, -48.8, -37.5, -29.6], "r²SCAN+rVV10": [6.39, 6.39, -52.0, -40.2, -31.9], "optB88-vdW": [6.3, 6.3, -51.0, -39.3, -31.2], "RPBE": [5.23, 5.23, -39.6, -29.9, -23.2], "log10_prefactor": 16.0}, {"step": "Cl* + H* → HCl(g)", "times": "7/2", "note": "No minimum was found for HCl*, whose pieces stand for it.", "rev-vdW-DF2": [2.94, 2.94, -15.9, -10.5, -6.7], "r²SCAN+rVV10": [3.12, 3.12, -17.9, -12.1, -8.1], "optB88-vdW": [3.08, 3.08, -17.5, -11.8, -7.8], "RPBE": [2.57, 2.57, -12.0, -7.2, -3.9], "log10_prefactor": 15.3}]}]}, "competing_reactions": {"fastest_steps_of_each_reactant_and_ligand": {"ScCl3*": [{"step": "ScCl3* → ScCl2* + Cl*", "values": "as above"}, {"step": "ScCl3* + SiH3* → ScCl2* + SiH3Cl*", "note": "Its lowest proposed path had no saddle. Any further barrier is the height of a pose on that path over the lowest one.", "rev-vdW-DF2": [2.17, 2.39, -12.6, -8.1, -5.0], "r²SCAN+rVV10": [2.17, 2.45, -13.2, -8.6, -5.4], "optB88-vdW": [2.31, 2.47, -13.4, -8.8, -5.5], "RPBE": [2.1, 2.39, -12.5, -8.1, -4.9], "log10_prefactor": 12.9}, {"step": "ScCl3* + Si* → ScCl2* + SiCl*", "rev-vdW-DF2": [1.8, 2.54, -14.0, -9.3, -6.0], "r²SCAN+rVV10": [1.94, 2.84, -17.2, -12.0, -8.2], "optB88-vdW": [1.81, 2.59, -14.5, -9.7, -6.3], "RPBE": [1.83, 2.69, -15.6, -10.6, -7.1], "bonds_at_the_saddle": "Sc–Cl 4.10 Å, Cl–Si 2.54 Å", "log10_prefactor": 13.1}, {"step": "ScCl3* → ScCl3(g)", "rev-vdW-DF2": [3.99, 3.99, -24.1, -16.9, -11.8], "r²SCAN+rVV10": [4.23, 4.23, -26.6, -18.9, -13.6], "optB88-vdW": [4.13, 4.13, -25.5, -18.1, -12.8], "RPBE": [2.87, 2.87, -12.1, -7.0, -3.4], "log10_prefactor": 18.2}], "SiH3Cl*": [{"step": "SiH3Cl* → SiH3* + Cl*", "note": "Its lowest proposed path had no saddle. Any further barrier is the height of a pose on that path over the lowest one.", "rev-vdW-DF2": [-1.53, 0.0, 13.0, 13.1, 13.1], "r²SCAN+rVV10": [-1.62, 0.0, 13.0, 13.1, 13.1], "optB88-vdW": [-1.69, 0.0, 13.0, 13.1, 13.1], "RPBE": [-1.59, 0.0, 13.0, 13.1, 13.1], "log10_prefactor": 13.1}, {"step": "SiH3Cl* → SiH2Cl* + H*", "note": "Its top isn't a converged saddle, but is held where a learned potential's was.", "rev-vdW-DF2": [-0.59, 8.9, 9.6, 10.1], "r²SCAN+rVV10": [-0.54, 0.45, 8.4, 9.2, 9.7], "optB88-vdW": [-0.71, 0.4, 8.9, 9.5, 10.0], "RPBE": [-0.47, 0.49, 7.9, 8.8, 9.4], "log10_prefactor": 13.1}, {"step": "SiH3Cl* → SiH3Cl(g)", "rev-vdW-DF2": [1.24, 1.24, 2.7, 5.1, 6.7], "r²SCAN+rVV10": [1.3, 1.3, 2.1, 4.6, 6.3], "optB88-vdW": [1.2, 1.2, 3.2, 5.5, 7.0], "RPBE": [0.63, 0.63, 9.2, 10.4, 11.3], "log10_prefactor": 16.0}]}, "the_precursor_alone": {"about": "One dose and purge of the precursor on the clean face at 400 °C, in rev-vdW-DF2's simulation.", "gases_given_off_less_taken_up_per_nm2": {"[ScCl3]2(g)": -1.4, "ScCl3(g)": -0.012}, "left_on_each_nm2": {"ScCl3*": 2.7}, "one_of_its_routes": "[ScCl3]2(g) → 2 ScCl3*", "steps": [{"step": "[ScCl3]2(g) → 2 ScCl3*", "values": "as above"}]}, "by_thermodynamics": {"about": "Each reactant's most favourable overall reaction by itself or with the film, whatever its rate, among the calculated solids and this network's gases, by rev-vdW-DF2's free energy at 300 °C.", "ScCl3": {"reaction": "[ScCl3]2(g) → 2 ScCl3(s)", "electronic energy, and free energy at 200, 300 and 400 °C with each gas at 1 bar, in eV": {"rev-vdW-DF2": [-2.75, -1.5, -1.25, -1.01], "r²SCAN+rVV10": [-3.13, -1.87, -1.63, -1.38], "optB88-vdW": [-3.13, -1.88, -1.63, -1.39], "RPBE": [-0.75, 0.51, 0.75, 1.0]}, "agreement": "The functionals disagree on the sign at 300 °C, where they differ by up to 2.38 eV, or 181% of its mean size."}, "SiH3Cl": {"reaction": "1/3 ScSi(s) + SiH3Cl(g) → 1/3 ScCl3(s) + 4/3 Si(s) + 3/2 H2(g)", "electronic energy, and free energy at 200, 300 and 400 °C with each gas at 1 bar, in eV": {"rev-vdW-DF2": [-1.14, -1.25, -1.26, -1.28], "r²SCAN+rVV10": [-1.18, -1.29, -1.3, -1.32], "optB88-vdW": [-1.24, -1.34, -1.36, -1.38], "RPBE": [-0.63, -0.74, -0.75, -0.77]}, "agreement": "The functionals agree on the sign at 300 °C, where they differ by up to 0.61 eV, or 52% of its mean size."}}, "decomposition_in_the_gas": {"method": "Single points in Gaussian bases in our DFT code, on PBE0-D3(BJ) structures, for the single steps that a search with the learned potential OrbMol-v2 found likeliest. Saddles have transition-state theory's rates, and bonds that break without one a ceiling, from rejoining at every collision. The rates are for 10 Pa of the vapour in 100 Pa of N2, and are forward ones alone, so less is lost where the products rejoin. Surfaces, chains and routes of several steps aren't counted, and can be far faster. Against 5 measured rates of silanes' and aluminium alkyls' eliminations at high pressure, the rates were off by a mean factor of 18.1 in ωB97M-V, 19.8 in PBE0-D3(BJ) and 86.0 in r²SCAN-D4. As free-energy barriers, in ωB97M-V, 8 differences between them of over 0.2 eV (0.68 on average) were 29% off, and 100% had the right sign. So ωB97M-V missed our pass mark (tenfold, with differences under 50% off and 85% right in sign). No transition metal's rate was checked, nor the slowing at low pressure. These rates aren't in the simulation.", "ScCl3": {"fastest_at_400_°C": "ScCl3 → ScCl2 + Cl", "doubts": ["Some of these results are doubtful; see the notes after them."], "log10 of the calculated channels' forward rate per second at 200, 300 and 400 °C": {"ωB97M-V": [-44.1, -33.1, -25.4], "PBE0-D3(BJ)": [-44.3, -33.2, -25.5], "r²SCAN-D4": [-45.4, -34.1, -26.3], "ωB97M(2)": [-45.1, -33.9, -26.1], "CCSD(T)": [-46.0, -34.6, -26.7]}, "notes_on_the_results": {"doubts": ["These are the rates of the route through single ScCl3 alone, and neither the vapour's rate nor a ceiling on it: at 300 °C it's mostly oligomers, which may decompose far faster by themselves.", "The splitting of Sc2Cl6 isn't counted as decomposition. In ωB97M-V, under 0.1% of the formula units in 10 Pa are single ScCl3 at 100 °C, and 5.1% at 400 °C. The total lacks their reactions with each other, and the oligomers' own channels."]}}, "SiH3Cl": {"fastest_at_400_°C": "SiH3Cl → SiHCl + H2", "log10 of the calculated channels' forward rate per second at 200, 300 and 400 °C": {"ωB97M-V": [-16.1, -11.2, -7.7], "PBE0-D3(BJ)": [-14.9, -10.2, -6.9], "r²SCAN-D4": [-14.4, -9.8, -6.6], "ωB97M(2)": [-17.2, -12.1, -8.5], "CCSD(T)": [-16.5, -11.5, -8.0]}}}}, "simulated_growth": {"about": "Simulated every 25 °C. Growth is the metal's atoms a nm² in the last cycle, and counts from 0.15. It's unlimited, as in chemical vapour deposition, if it's over 30 or if a dose of the precursor by itself still deposits over a quarter as much after 200 to 1,900 s of it, on the shared steps, which lack any traps or routes that this cycle's add. That deposit may then still be changing, by tenfold or more. What one reactant deposits otherwise is named at about that share, and etching is a net loss of the metal. Such rates assume an endless supply of gas. Self-limited growth needn't be saturated, since the cycle may clear the residues that stop a reactant by itself. A window is where growth is self-limited, the metal's share of the deposit is within 9 at.% of the film's, the precursor doesn't go on depositing with its residues, and no foreign solid is named. One is named only if it's favoured at the end of every dose (in unlimited growth, of the precursor's), among the elements and the incomplete set of compounds, nearly all binary, that were calculated. The face also has to hold over one atom a nm² of each of its foreign elements, even if only in whole ligands, so a solid may be favoured within a window too. Of several, the one that gains most for each of its atoms is named, though another may be more stable. All four functionals put every checked deposition from a halide, a carbonyl or RuO4 too far uphill, by about half of its enthalpy's mean size, so a lack of growth, or etching, may be false even where they agree.", "doubt": "In rev-vdW-DF2 ScCl3's dose is over 10,000 times its vapour pressure at 50 to 350 °C, so it would probably just condense there. The model doesn't let it, so any growth there may be false. Near or below the simulated amounts of Cl*, DFT's layers rebuild the face or react, so their saturation is unsure, and a real face may go on reacting.", "rev-vdW-DF2": {"outcomes": {"50 °C": "no growth of ScSi, with solid ScCl3 favoured", "75 to 650 °C": "no growth of ScSi"}, "°C": [100, 150, 200, 250, 300, 350, 400], "Sc in a cycle": [0, 0, 0, 0, 0, 0, 0], "Si in a cycle": [0, 0, 0, 0, 0, 0, 0], "Sc from the precursor alone": [0, 0, 0, 0, 0, 0, 0], "at_400_°C_where_the_cycles_give_no_growth": {"left_on_each_nm2": {"Si*": 21, "Cl*": 6.9}}}, "r²SCAN+rVV10": {"outcomes": {"50 to 75 °C": "no growth of ScSi, with solid ScCl3 favoured", "100 to 650 °C": "no growth of ScSi"}, "°C": [100, 150, 200, 250, 300, 350, 400], "Sc in a cycle": [0, 0, 0, 0, 0, 0, 0], "Si in a cycle": [0, 0, 0, 0, 0, 0, 0], "Sc from the precursor alone": [0, 0, 0, 0, 0, 0, 0], "at_400_°C_where_the_cycles_give_no_growth": {"left_on_each_nm2": {"Si*": 20, "Cl*": 6.9}}}, "optB88-vdW": {"outcomes": {"50 to 125 °C": "no growth of ScSi, with solid ScCl3 favoured", "150 to 650 °C": "no growth of ScSi"}, "°C": [100, 150, 200, 250, 300, 350, 400], "Sc in a cycle": [0, 0, 0, 0, 0, 0, 0], "Si in a cycle": [0, 0, 0, 0, 0, 0, 0], "Sc from the precursor alone": [0, 0, 0, 0, 0, 0, 0], "at_400_°C_where_the_cycles_give_no_growth": {"left_on_each_nm2": {"Si*": 19, "Cl*": 6.9}}}, "RPBE": {"outcomes": {"50 to 650 °C": "no growth of ScSi"}, "°C": [100, 150, 200, 250, 300, 350, 400], "Sc in a cycle": [0, 0, 0, 0, 0, 0, 0], "Si in a cycle": [0, 0, 0, 0, 0, 0, 0], "Sc from the precursor alone": [0, 0, 0, 0, 0, 0.012, 0.021], "at_400_°C_where_the_cycles_give_no_growth": {"left_on_each_nm2": {"Si*": 19, "Cl*": 4.2}}}, "rev-vdW-DF2, if every adsorbate crowds every other": {"50 to 150 °C": "no growth of ScSi, with solid ScCl3 favoured", "175 to 650 °C": "no growth of ScSi"}, "rev-vdW-DF2, if a metal atom can join or leave the film with one halogen, as at a kink": {"50 °C": "no growth of ScSi, with solid ScCl3 favoured", "75 to 650 °C": "no growth of ScSi"}}, "one_simulated_cycle": {"about": "Cycle 100 of rev-vdW-DF2's simulation at 400 °C, on each nm². Only the largest amounts are given.", "doses": [{"dose": "ScCl3", "gases_given_off_less_taken_up": {}, "left_after_its_purge": {"Si*": 21, "Cl*": 6.9}, "change_in_solids": {}}, {"dose": "SiH3Cl", "gases_given_off_less_taken_up": {}, "left_after_its_purge": {"Si*": 21, "Cl*": 6.9}, "change_in_solids": {}}]}, "simulated_window_up_to_400_°C": {"rev-vdW-DF2": "none", "r²SCAN+rVV10": "none", "optB88-vdW": "none", "RPBE": "none", "agreement": "No functional has one.", "rev-vdW-DF2, if every adsorbate crowds every other": "none", "rev-vdW-DF2, if the steps whose tops weren't found have no barrier": "none", "rev-vdW-DF2, if a metal atom can join or leave the film with one halogen, as at a kink": "none"}}